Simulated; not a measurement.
{"formula": "NbCrPd6", "space_group": "P4/mmm", "property": "plasma frequency and Fermi velocity", "method": {"name": "r²SCAN", "program": "The DFT code and BoltzTraP2 26.3.1", "known_error": "In our tests on 28 metals, its plasma frequencies missed the measured ones by 13% in the median and were mostly too high, most of all in the magnets Fe and FeSn, at 1.7 and 2.6 times the measured."}, "notes": ["BoltzTraP2 interpolated the bands from 556 irreducible k-points. The sums over the Fermi surface are at 300 K, without spin–orbit coupling. The plasma frequency is Drude's, unscreened. All electrons are taken to have one mean free path λ, which isn't calculated. Correlations that make electrons heavier are left out.", "These are the figures of the magnetic order that is given, and can change much with that order.", "The remaining notes are on the crystal's structure and ground state.", "r²SCAN can give a metal moments that are too large, or that the real one lacks, and can choose the wrong order."], "values": {"plasma_frequency_eV": 3.01, "rms_fermi_velocity_1e5_m_per_s": 3.69, "resistivity_times_mean_free_path_1e-16_ohm_m2": 21.7, "lowest_plasma_frequency_eV": 2.14, "highest_plasma_frequency_eV": 3.36, "resistivity_times_mean_free_path_along_best_axis_1e-16_ohm_m2": 16.7, "resistivity_times_mean_free_path_along_worst_axis_1e-16_ohm_m2": 52.8}, "structure": {"cell": {"a": 3.925, "c": 7.833}, "sites": [["Nb", "1a", 0, 0, 0], ["Cr", "1b", 0, 0, 0.5], ["Pd", "1c", 0.5, 0.5, 0], ["Pd", "1d", 0.5, 0.5, 0.5], ["Pd", "4i", 0, 0.5, 0.2452]], "relaxed_in": "r²SCAN", "starting_structure": "a calculated one from the Alexandria database"}, "ground_state": {"method": "r²SCAN", "program": "dft", "energy_above_hull_meV_per_atom": 0, "magnetic_order": "antiferromagnetic"}, "notes_on_the_results": {"notes": ["The plasma frequency is 3.36 eV in the ab plane and 2.14 along c, with a root mean square of 3.01. On their own k-mesh, these sums have 0.38 states per eV and atom at the Fermi level.", "The resistivity times λ is 16.7 × 10⁻¹⁶ Ω m² in the ab plane and 52.8 along c, with a harmonic mean of 21.7."]}, "run_times": {"this_property": ["r²SCAN single point with band energies, 11 runs (16 atoms, 400 k-points, spin-polarised): from 34 s (bands at 38 k-points) to 72 s (bands at 278 k-points) on 16 vCPUs (AMD EPYC), summing to 10 min.", "BoltzTraP2, band interpolation and Boltzmann transport, 4 runs (16 atoms, 24 bands): from 6 s (38 irreducible k-points) to 8 s (556 irreducible k-points) on 4 vCPUs (Intel Xeon), summing to 26 s.", "Together these used 2.7 vCPU-hours."]}}